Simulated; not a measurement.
{"formula": "YAuSnS3", "space_group": "Cmcm", "property": "band gap under pressure", "method": {"name": "r²SCAN, from cells of slightly less and more volume with the shape and atoms relaxed, at 0 K", "program": "dft", "known_error": "In our tests of r²SCAN on nine mostly stiff crystals without moments, the gap's dE/d ln V was on average 1.0 eV from the measured one and its dE/dP 7 meV per GPa, though a soft crystal's error per GPa can be many times that."}, "notes": ["The slopes leave out spin–orbit coupling, which can change them."], "caution": "Some of these results are doubtful; see the notes after them.", "structure": {"cell": {"a": 4.049, "b": 14.152, "c": 10.207}, "sites": [["Y", "4a", 0, 0, 0], ["Au", "4c", 0, 0.3472, 0.25], ["Sn", "4c", 0, 0.6923, 0.25], ["S", "4c", 0, 0.066, 0.25], ["S", "8f", 0, 0.369, 0.0235]], "relaxed_in": "r²SCAN", "starting_structure": "a calculated one from the Open Quantum Materials Database"}, "values": {"gap_slope_with_pressure_meV_per_GPa": null, "gap_slope_with_log_volume_eV": null, "least_direct_gap_slope_with_log_volume_eV": 3.8, "hydrostatic_bulk_modulus_GPa": 44.7}, "ground_state": {"method": "r²SCAN", "program": "dft", "energy_above_hull_meV_per_atom": 46, "band_gap_eV": 1.06, "band_gap_with_spin_orbit_eV": 1.02, "magnetic_order": "none"}, "notes_on_the_results": {"notes": ["With 2% less and more volume (steps of 0.02 in ln V), and the shape and atoms relaxed, the pressure changes by +0.94 and −0.85 GPa, which is a bulk modulus of 44.7 GPa. Each 1% of volume changes a by 0.29%, b by 0.58% and c by 0.12%.", "The r²SCAN gap changes by −119 meV when squeezed and by +74 meV when stretched. Those make no single slope, as the bottom of the conduction bands moves to another k-point when squeezed. The squeezed side alone gives a dE/d ln V of 5.93 eV and the stretched side 3.68, and neither counts as a result.", "The least direct gap changes by −77 meV when squeezed and by +75 meV when stretched, so its dE/d ln V is 3.80 eV and its dE/dP is −85.0 meV per GPa.", "The remaining notes are on the crystal's structure and ground state.", "At its size, the gap in r²SCAN is typically 20 to 40% too narrow, by our tests, and can be under half the real one."]}, "run_times": {"this_property": ["r²SCAN relaxation in a fixed cell, 6 runs (12 atoms, 144 k-points): from 9 s (1 step) to 17 s (4 steps) on 16 vCPUs (AMD EPYC), summing to 84 s.", "r²SCAN single point with band energies, 3 runs (12 atoms): from 15 s (48 k-points, bands at 32 k-points) to 18 s (48 k-points, bands at 55 k-points) on 4 vCPUs (AMD EPYC), summing to 50 s.", "Together these used 26 vCPU-minutes."]}}